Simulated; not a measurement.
{"formula": "NiClF2", "space_group": "R-3m", "property": "magnetic ground state among collinear orders", "method": {"name": "r²SCAN+U+rVV10 (U = 2.4 eV on Ni)", "program": "dft", "known_error": "On oxides and halides with a U in our tests, it told rightly whether a magnet has a net moment or is an antiferromagnet in 158 of 184, missed measured ordered moments by 0.3 μB on average, and gave an order to 10 of 11 that really have none. Its competing phases and elements may have used any of our builds. Put on one zero, their energies agreed within 0.13 meV per atom in nine of ten, but about one magnetic run in fifty ended in another state."}, "notes": ["The moments are spins alone, and a site's is that within a sphere whose radius is about 0.4 of its atom's shortest bond.", "Moments that are too large can reverse the polarisation's sign, as they do in iron."], "caution": "Some of these results are doubtful; see the notes after them.", "structure": {"cell": {"a": 2.977, "c": 25.674}, "sites": [["Ni", "3a", 0, 0, 0], ["Cl", "3b", 0, 0, 0.5], ["F", "6c", 0, 0, 0.3729]], "relaxed_in": "r²SCAN+U+rVV10 (U = 2.4 eV on Ni)", "starting_structure": "a calculated one from the Alexandria database"}, "values": {"magnetic_order": "ferrimagnetic", "kind_of_order_is_decided_in_this_method": true, "net_moment_μB_per_formula_unit": 1.47, "magnetisation_T": 0.26, "site_moments_μB": {"Ni": 1.74, "Cl": -0.51, "F": 0.1}, "spin_polarisation_at_fermi_level_percent": -4, "list_of_orders": [{"order": "parallel spins", "energy_meV_per_magnetic_atom": 0}, {"order": "spins opposed in none of the Ni–Ni pairs at 2.97 Å and half at 8.73 Å", "energy_meV_per_magnetic_atom": 4.7}, {"order": "spins opposed in 1/3 of the Ni–Ni pairs at 2.97 Å and 1/6 at 8.73 Å", "energy_meV_per_magnetic_atom": 16.4}, {"order": "spins opposed in none of the Ni–Ni pairs at 2.97 Å and all at 8.73 Å", "energy_meV_per_magnetic_atom": 19.9}]}, "ground_state": {"method": "r²SCAN+U+rVV10", "program": "dft", "energy_above_hull_meV_per_atom": 277}, "notes_on_the_results": {"notes": ["By their coarse meshes of k-points, the list's energies can be several meV off.", "The polarisation is averaged over about 0.1 eV, and is negative since it favours the minority spin.", "Another structure of this formula, one from Alexandria in space group P-1, lies 177 meV per atom below the crystal.", "This is the lowest state found from eight collinear starts. The list's distances and energies, per Ni, are from rougher runs with fewer k-points, on the structure relaxed from parallel spins. With the two compared states relaxed and with the full k-points, the best other state of short period whose large spins aren't parallel (spins opposed in none of the pairs at 2.97 Å and all at 8.73 Å) lies 14.8 meV per Ni higher. An order that turns over less often, as with two layers up and two down, or unevenly, as with one spin in four, lies closer to parallel spins, at +7.9 meV per Ni with the full k-points, but isn't counted as the best other state. The list leaves out further states, from +23 up.", "The electrons with a U may settle in several states, and this is the lowest that a search found in this cell.", "The crystal comes out as a metal with its U, which suits insulators: a U favours moments, and an order of charges or orbitals that would open a gap can be missed."]}}